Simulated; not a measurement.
{"formula": "CsTmCdTe3", "space_group": "Cmcm", "property": "relaxed structure and ground state", "method": {"name": "SCAN", "program": "VASP 6.6.1", "in_general": "The crystal is relaxed with density functional theory in VASP, a plane-wave PAW code, using SCAN, a meta-GGA functional, with spin. DFT starts from a learned potential's guess (PET-MAD or PET-OMat) where that lies near the starting structure, and from the starting structure too where the guess goes far. A few collinear magnetic orders are tried wherever a moment survives, and the relaxation keeps the starting symmetry unless such an order lowers it. All this is at 0 K, for perfectly ordered crystals, without zero-point energy, spin–orbit coupling, a Hubbard U or long-range dispersion forces. VASP gives the energies, forces and stresses, and our own optimiser moves the atoms and the cell, with the stress corrected for the finite cutoff.", "caveats": ["Tm's empty 4f level may really lie below the conduction band, and narrow the gap.", "Holding 4f in the core can leave false steps in formation energy against La and Lu, which keep it in the valence. We haven't measured them in SCAN. A frozen 4f shell overstates the lanthanides' contraction. In our r²SCAN tests against measured cells, insulators' volumes were typically 2% too large with Pr or Nd and 1 to 2% too small with Dy to Tm, against 0.5% too large with Y, La or Lu.", "Spin–orbit coupling, which is left out, may narrow this gap. In our tests on 257 tellurides, pooled over methods from PBE and r²SCAN to hybrids and G₀W₀, it took 0.2 eV off the gap in the median, and up to 0.6.", "Our PAW files hold the 4f electrons of Tm in the core, as those of a trivalent ion, so its 4f moments and levels are left out unless a method treats that shell by name."]}, "notes": ["Tm is calculated as trivalent, with its 4f electrons held in the core, so their moment and levels are left out.", "Holding 4f in the core can leave false steps in formation energy against La and Lu, which keep it in the valence. We haven't measured them in SCAN. A frozen 4f shell overstates the lanthanides' contraction. In our r²SCAN tests against measured cells, insulators' volumes were typically 2% too large with Pr or Nd and 1 to 2% too small with Dy to Tm, against 0.5% too large with Y, La or Lu. Tm's empty 4f level may really lie below the conduction band, and narrow the gap."], "structure": {"cell": {"a": 4.467, "b": 17.069, "c": 11.71}, "sites": [["Cs", "4c", 0, 0.2503, 0.25], ["Tm", "4a", 0, 0, 0], ["Cd", "4c", 0, 0.5396, 0.25], ["Te", "4c", 0, 0.9367, 0.25], ["Te", "8f", 0, 0.3799, 0.5444]], "relaxed_in": "SCAN", "starting_structure": "a measured one from the Crystallography Open Database", "before_relaxation": {"space_group": "Cmcm", "cell": {"a": 4.457, "b": 16.824, "c": 11.696}, "sites": [["Cs", "4c", 0, 0.2519, 0.25], ["Tm", "4a", 0, 0, 0], ["Cd", "4c", 0, 0.5409, 0.25], ["Te", "4c", 0, 0.9363, 0.25], ["Te", "8f", 0, 0.3774, 0.5439]]}}, "values": {"volume_Å3_per_atom": 37.2, "density_g_per_cm3": 5.93, "formation_energy_eV_per_atom": -1.196, "band_gap_eV": 1.82, "least_direct_gap_eV": 1.82, "magnetic_order_without_4f_moments": "none"}, "measured": ["Measured at an unlisted temperature: a = 4.457 Å, b = 16.824 Å and c = 11.696 Å (Liu et al., Inorganic Chemistry, 2008; COD 4304180). The relaxed volume is 1.8% larger. In the measured cell, the relaxed fractional coordinates put every atom within 0.05 Å of its measured place."], "notes_on_the_results": {"notes": ["Relaxed CsTmCdTe₃: space group Cmcm, 12 atoms in the primitive cell, 37.20 Å³ per atom, 5.93 g/cm³", "Neighbours: Cs has 8 Te (2 at 3.89, 4 at 3.97 and 2 at 4.10 Å). Tm has 6 Te (4 at 3.08 and 2 at 3.12 Å) [TmTe₆ octahedron, angles 86 to 94°]. Cd has 4 Te (2 at 2.77 and 2 at 2.84 Å) [CdTe₄ tetrahedron, angles 104 to 121°]. Te1 has 2 Cd at 2.84 Å, 2 Tm at 3.12 Å and 2 Cs at 3.89 Å. Te2 has 1 Cd at 2.77 Å, 2 Tm at 3.08 Å and 3 Cs (2 at 3.97 and 1 at 4.10 Å). The shortest Tm–Cd distance is 3.74 Å.", "Formation energy: −1.196 eV per atom, from bcc Cs (space group Im-3m), hcp Tm (space group P6_3/mmc, with weak ferromagnetic 5d moments in SCAN), hcp Cd (space group P6_3/mmc) and trigonal Te (space group P3_121).", "Magnetism: no moments survive from a start with parallel spins. Tm's 4f moment is left out, since its 4f electrons are held in the core.", "Band gap (SCAN): 1.82 eV, direct, at Γ. Spin–orbit coupling, which is left out, may narrow this gap. In our tests on 257 tellurides, pooled over methods from PBE and r²SCAN to hybrids and G₀W₀, it took 0.2 eV off the gap in the median, and up to 0.6."]}, "run_times": {"this_calculation": ["VASP, SCAN single point (12 atoms, 12 k-points, spin-polarised, light settings): 5.8 min on 4 vCPUs (AMD EPYC).", "The learned potential PET-OMat, finite-difference Hessian to precondition DFT's relaxation, 2 runs (12 atoms): 9 to 13 s each on 4 vCPUs (AMD EPYC).", "VASP, SCAN relaxation, 2 runs (12 atoms): 9.1 min (12 k-points, 8 steps) and 9.3 min (81 k-points, 3 steps) on 16 vCPUs (AMD EPYC).", "VASP, SCAN single point with band energies (12 atoms, 24 k-points, bands at 56 k-points): 6.7 min on 16 vCPUs (AMD EPYC).", "Together these used 7.1 vCPU-hours."]}}